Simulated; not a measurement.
{"material": "amorphous SiO₂/largely crystalline HfO₂ with an oxide layer of 50% Ce and 50% W", "family": "dipole layers between amorphous silica and largely crystalline hafnia", "design": {"dopant": "Ce", "codopant": "W", "share": 50}, "added_cations_1e14_per_cm2": {"Ce": 3.63, "W": 3.63}, "method": "Learned potentials made this structure. NEP89 quenched the two films, and PET-MAD relaxed them, and then, with every mass set to 25 u, melted the middle of the stack at 5000 K, held it at 3200 K for 4.5 ps, cooled it to 1400 K in 9 ps and then to 100 K, and relaxed it. r²SCAN at 500 eV (PAW, Γ point, dipole correction) then relaxed it for up to 12 steps, towards 0.12 eV/Å. Atoms tagged 0 stayed where the potentials put them, and those tagged 2 moved as one body. The undoped stacks' and crystalline oxides' values were calculated beforehand in the DFT code, with the same PAW files. A threshold shift is the vacuum step of a blank, which is the same stack with a layer of HfO₂, less this stack's.", "check_against_measurements": "This method missed its check: for six elements, differences between mean shifts were 0.32 V off, where 0.25 was allowed and predicting no change gives 0.44. That supports a large change's direction, and not its size. The other quantities are unchecked. No measured shift was compared for Ce. No measured shift was compared for W.", "limits": "There is no silicon channel, gate metal or fixed charge, and the layer was put at the interface by hand. The potentials have no explicit long-range electrostatics. PET-MAD's energies favour large dipoles more than r²SCAN's do, so it probably exaggerates differences between layers. The slab's free faces can set its gap. The melt's height is fixed by an assumed volume for each oxide, which the added thickness mostly repeats.", "note": "This is one small glass. Its step scatters from glass to glass by 0.6 to 1.2 V, depending on the layer, so only the mean of many is a prediction. A state's shares are as the DFT code divides it among the atoms, and another division would give other shares.", "zero_of_the_shifts": "The blank only adds HfO₂ to HfO₂, which should shift nothing, yet its vacuum step lies 0.26 ± 0.05 V from that of the stack with no layer, for an unknown cause. So the zero of these shifts is unsure by about that much, and those from the blank were mostly more negative than the measured ones.", "threshold_shift_of_all_cells_V": {"mean": -0.465, "standard_error": 0.059, "cells": 124, "mean_from_the_stack_with_no_layer": -0.196}, "r2SCAN": {"vacuum_step_hafnia_less_silica_eV": 0.67, "slab_gap_eV": 0.623, "highest_filled_state_shares": {"O": 0.96, "Si": 0.0, "Hf": 0.04, "Ce": 0.0, "W": 0.0}, "lowest_empty_state_shares": {"O": 0.04, "Si": 0.0, "Hf": 0.0, "Ce": 0.95, "W": 0.0}, "threshold_shift_V": -1.946, "largest_force_left_eV_per_angstrom": 0.066, "dopants": {"Ce": {"effective_coordination_number": 5.05, "oxygen_bond_angstrom": 2.244, "share_of_its_oxygens_on_Si": 0.14, "share_of_its_oxygens_on_Hf": 0.73}, "W": {"effective_coordination_number": 4.77, "oxygen_bond_angstrom": 1.856, "share_of_its_oxygens_on_Si": 0.19, "share_of_its_oxygens_on_Hf": 0.62}}, "Si_O_Si_bridges": 43, "oxygens_on_one_Si": 9, "O_O_bonds": 0}, "structure_from_the_learned_potentials": {"cell_angstrom": [10.5, 10.5, 30.0], "elements": "O O O O O O Si O Si Si Si O O O O O Si Si Si O O O O O O Si Si Si O O O Si O O O O Si O O O O Si O O O O Si Si O O Si Si O O Si O O O O O Si Si Si Si O O O Si O O O Si O O Hf O O Hf Hf Hf O O O Hf O O O O Hf O O O Hf O O Hf O O O O Hf O Hf O O Hf O O O O O O Hf Hf Hf O Hf Hf O O O Hf Hf O Hf O O O Hf O Hf O O O O O O O O Hf Hf O O Hf O Ce O O O W O Ce O O W Ce O O Ce O O O O O O W O W O O O O", "tags": "0100011001001011101011011001110111101000011011110111000011000001101010102222111211211221221221212221112212222111221111111222111212112121212222111111111111111111111111111111", "positions_angstrom": [[2.609, 7.785, 8.197], [6.567, 6.113, 12.159], [5.663, 5.964, 8.414], [4.306, 8.141, 6.249], [8.296, 1.01, 6.085], [6.578, 8.648, 11.593], [9.439, 6.578, 13.095], [8.242, 5.737, 7.409], [5.286, 4.387, 8.348], [9.674, 2.016, 11.266], [10.488, 8.053, 6.363], [6.395, 3.799, 7.338], [3.195, 3.256, 10.792], [2.153, 3.563, 5.629], [5.379, 3.972, 9.909], [1.364, 9.781, 9.191], [0.935, 4.293, 12.053], [8.825, 5.439, 5.922], [1.312, 8.156, 9.028], [3.838, 4.085, 7.686], [2.788, 0.724, 11.305], [3.687, 5.864, 10.917], [0.274, 1.742, 5.918], [8.415, 1.778, 12.192], [4.623, 10.158, 12.822], [6.728, 1.001, 6.416], [0.624, 3.317, 6.163], [3.235, 0.525, 12.891], [7.61, 6.945, 9.735], [10.124, 0.536, 10.746], [6.477, 1.127, 8.043], [5.29, 0.538, 8.98], [6.266, 5.011, 18.733], [5.618, 0.235, 10.515], [3.962, 1.484, 8.968], [6.797, 8.0, 7.433], [0.471, 3.457, 9.296], [1.538, 8.068, 5.845], [9.853, 0.628, 8.113], [2.889, 5.972, 6.173], [6.051, 10.086, 5.992], [2.983, 7.291, 11.328], [1.398, 1.925, 9.402], [4.785, 4.361, 5.269], [4.929, 4.11, 12.596], [1.013, 4.525, 10.354], [2.962, 1.828, 10.171], [0.369, 0.492, 9.34], [9.567, 6.902, 5.625], [9.547, 2.887, 9.847], [5.204, 9.461, 11.47], [7.343, 7.246, 11.318], [9.976, 4.324, 5.593], [4.895, 9.647, 8.313], [7.15, 6.618, 8.226], [6.222, 2.207, 5.432], [2.576, 7.411, 12.869], [1.561, 7.484, 10.468], [7.487, 4.775, 5.16], [0.604, 3.731, 7.717], [3.409, 4.463, 6.152], [5.507, 8.925, 6.995], [6.265, 3.812, 5.718], [4.34, 4.395, 11.116], [4.041, 8.471, 10.9], [0.049, 7.833, 8.014], [5.616, 9.813, 16.224], [2.859, 7.511, 6.613], [0.362, 2.752, 12.081], [9.984, 9.557, 6.014], [9.952, 2.148, 14.686], [9.77, 0.587, 6.506], [8.872, 3.663, 22.826], [1.879, 8.914, 22.833], [7.122, 10.327, 23.312], [3.622, 1.268, 24.84], [0.28, 4.125, 18.28], [1.908, 9.643, 20.607], [1.136, 2.66, 19.504], [5.374, 2.414, 24.414], [7.969, 7.935, 16.525], [0.732, 4.534, 20.655], [3.627, 8.959, 24.792], [2.089, 6.159, 20.536], [0.549, 1.781, 17.498], [1.875, 6.192, 23.024], [7.125, 6.518, 24.836], [4.376, 5.476, 14.637], [7.123, 5.077, 23.31], [1.874, 3.664, 22.829], [10.4, 6.805, 20.26], [5.377, 3.661, 22.828], [3.623, 10.326, 23.315], [9.02, 6.106, 18.027], [8.873, 8.912, 22.83], [4.191, 9.078, 17.265], [0.125, 6.518, 24.838], [5.372, 0.94, 23.026], [7.124, 1.269, 24.836], [7.4, 8.024, 19.311], [6.412, 5.208, 13.987], [10.038, 10.001, 16.285], [8.873, 2.415, 24.411], [3.625, 3.709, 24.786], [4.403, 3.815, 17.631], [1.876, 7.663, 24.416], [1.874, 0.941, 23.025], [0.123, 1.269, 24.838], [3.626, 6.516, 24.836], [1.04, 6.91, 16.359], [6.743, 5.262, 16.132], [3.382, 2.52, 19.945], [0.124, 10.328, 23.314], [3.624, 5.077, 23.31], [7.948, 1.868, 19.602], [8.264, 6.193, 14.163], [4.982, 0.978, 20.2], [9.552, 6.664, 15.986], [6.036, 2.774, 20.14], [2.083, 10.266, 13.677], [4.426, 10.256, 18.809], [5.375, 7.664, 24.412], [1.874, 2.414, 24.414], [0.123, 8.96, 24.789], [6.838, 6.703, 17.83], [3.451, 7.801, 15.755], [3.596, 10.482, 21.268], [8.874, 0.938, 23.024], [4.561, 4.148, 19.66], [5.372, 8.912, 22.827], [6.328, 3.481, 17.14], [4.92, 7.286, 17.772], [5.375, 6.189, 23.021], [0.051, 10.017, 21.242], [7.121, 8.96, 24.786], [9.867, 2.245, 20.166], [7.124, 3.711, 24.788], [2.586, 7.95, 19.962], [0.121, 3.711, 24.785], [0.124, 5.079, 23.311], [8.874, 7.664, 24.415], [8.875, 6.191, 23.024], [3.73, 5.264, 21.195], [9.693, 3.135, 16.702], [8.866, 7.425, 11.862], [3.118, 5.776, 16.744], [7.032, 0.33, 20.786], [2.195, 9.862, 16.885], [3.435, 1.972, 13.563], [0.63, 10.351, 17.653], [10.285, 7.506, 14.129], [7.56, 10.298, 16.696], [7.4, 3.526, 13.742], [7.833, 2.342, 15.978], [9.716, 5.256, 19.534], [8.822, 9.035, 20.309], [2.246, 4.384, 12.95], [9.842, 4.758, 15.725], [1.784, 8.39, 14.636], [2.503, 3.916, 15.579], [0.331, 9.006, 18.815], [10.286, 5.317, 12.544], [8.849, 0.226, 18.613], [7.691, 0.322, 14.402], [2.759, 5.358, 18.859], [8.296, 1.963, 14.102], [6.552, 1.427, 18.036], [3.7, 3.709, 14.265], [1.6, 0.643, 19.304], [5.157, 3.132, 15.206], [8.354, 4.898, 20.517], [8.289, 3.389, 18.163]]}, "structure_after_r2SCAN": {"cell_angstrom": [10.5, 10.5, 30.0], "elements": "O O O O O O Si O Si Si Si O O O O O Si Si Si O O O O O O Si Si Si O O O Si O O O O Si O O O O Si O O O O Si Si O O Si Si O O Si O O O O O Si Si Si Si O O O Si O O O Si O O Hf O O Hf Hf Hf O O O Hf O O O O Hf O O O Hf O O Hf O O O O Hf O Hf O O Hf O O O O O O Hf Hf Hf O Hf Hf O O O Hf Hf O Hf O O O Hf O Hf O O O O O O O O Hf Hf O O Hf O Ce O O O W O Ce O O W Ce O O Ce O O O O O O W O W O O O O", "tags": "0100011001001011101011011001110111101000011011110111000011000001101010102222111211211221221221212221112212222111221111111222111212112121212222111111111111111111111111111111", "positions_angstrom": [[2.609, 7.785, 8.197], [6.46, 6.074, 12.11], [5.663, 5.964, 8.414], [4.306, 8.141, 6.249], [8.296, 1.01, 6.085], [6.496, 8.625, 11.566], [9.295, 6.495, 13.113], [8.242, 5.737, 7.409], [5.286, 4.387, 8.348], [9.58, 1.969, 11.215], [10.488, 8.053, 6.363], [6.395, 3.799, 7.338], [3.132, 3.258, 10.712], [2.153, 3.563, 5.629], [5.355, 3.967, 9.904], [1.363, 9.771, 9.172], [0.799, 4.257, 12.033], [8.825, 5.439, 5.922], [1.308, 8.149, 9.025], [3.838, 4.085, 7.686], [2.738, 0.69, 11.226], [3.628, 5.852, 10.884], [0.274, 1.742, 5.918], [8.281, 1.721, 12.068], [4.532, 10.138, 12.801], [6.728, 1.001, 6.416], [0.624, 3.317, 6.163], [3.12, 0.467, 12.824], [7.599, 6.941, 9.734], [10.101, 0.498, 10.734], [6.477, 1.127, 8.043], [5.275, 0.543, 8.976], [6.011, 4.789, 18.648], [5.558, 0.232, 10.516], [3.941, 1.479, 8.921], [6.797, 8.0, 7.433], [0.419, 3.426, 9.284], [1.538, 8.068, 5.845], [9.853, 0.628, 8.113], [2.889, 5.972, 6.173], [6.051, 10.086, 5.992], [2.92, 7.267, 11.328], [1.364, 1.907, 9.372], [4.785, 4.361, 5.269], [4.815, 4.058, 12.562], [0.913, 4.507, 10.347], [2.929, 1.817, 10.122], [0.361, 0.471, 9.341], [9.567, 6.902, 5.625], [9.491, 2.832, 9.786], [5.128, 9.445, 11.457], [7.258, 7.218, 11.313], [9.976, 4.324, 5.593], [4.895, 9.647, 8.313], [7.15, 6.618, 8.226], [6.222, 2.207, 5.432], [2.487, 7.378, 12.858], [1.509, 7.452, 10.449], [7.487, 4.775, 5.16], [0.604, 3.731, 7.717], [3.409, 4.463, 6.152], [5.507, 8.925, 6.995], [6.265, 3.812, 5.718], [4.274, 4.383, 11.083], [3.963, 8.457, 10.884], [0.049, 7.833, 8.014], [5.395, 9.529, 16.118], [2.859, 7.511, 6.613], [0.246, 2.712, 12.047], [9.984, 9.557, 6.014], [9.796, 1.975, 14.575], [9.77, 0.587, 6.506], [8.604, 3.323, 22.685], [1.611, 8.574, 22.692], [6.855, 9.988, 23.17], [3.355, 0.928, 24.699], [0.049, 3.879, 18.233], [1.623, 9.3, 20.498], [0.906, 2.38, 19.447], [5.106, 2.075, 24.273], [7.764, 7.779, 16.555], [0.438, 4.278, 20.602], [3.36, 8.619, 24.65], [1.828, 5.865, 20.468], [0.317, 1.546, 17.418], [1.608, 5.852, 22.882], [6.857, 6.179, 24.694], [4.196, 5.372, 14.612], [6.856, 4.738, 23.169], [1.607, 3.324, 22.688], [10.111, 6.539, 20.184], [5.11, 3.321, 22.686], [3.356, 9.987, 23.174], [8.759, 5.868, 17.962], [8.606, 8.572, 22.688], [3.985, 8.92, 17.249], [-0.142, 6.178, 24.696], [5.105, 0.601, 22.884], [6.857, 0.929, 24.695], [7.098, 7.662, 19.37], [6.273, 5.112, 13.932], [9.908, 9.709, 16.118], [8.606, 2.076, 24.27], [3.358, 3.37, 24.644], [4.181, 3.568, 17.528], [1.609, 7.323, 24.274], [1.607, 0.602, 22.884], [-0.144, 0.93, 24.697], [3.358, 6.177, 24.695], [0.879, 6.727, 16.39], [6.539, 5.114, 16.071], [3.115, 2.253, 19.917], [-0.143, 9.989, 23.173], [3.357, 4.738, 23.168], [7.753, 1.573, 19.411], [8.109, 6.111, 14.167], [4.779, 0.685, 20.298], [9.385, 6.514, 16.005], [5.798, 2.434, 19.871], [1.962, 10.178, 13.575], [4.414, 10.081, 18.763], [5.107, 7.324, 24.27], [1.607, 2.075, 24.272], [-0.144, 8.62, 24.648], [6.574, 6.484, 17.79], [3.214, 7.638, 15.735], [3.297, 10.131, 21.131], [8.606, 0.599, 22.882], [4.292, 3.843, 19.546], [5.105, 8.572, 22.685], [6.125, 3.306, 17.045], [4.663, 7.098, 17.736], [5.107, 5.85, 22.88], [-0.24, 9.696, 21.104], [6.854, 8.621, 24.645], [9.625, 1.953, 20.068], [6.857, 3.372, 24.646], [2.325, 7.632, 19.806], [-0.146, 3.371, 24.643], [-0.144, 4.739, 23.17], [8.607, 7.324, 24.273], [8.608, 5.851, 22.882], [3.485, 4.986, 21.065], [9.531, 2.965, 16.605], [8.757, 7.4, 11.91], [2.858, 5.633, 16.729], [6.83, 0.048, 20.641], [2.006, 9.696, 16.846], [3.274, 1.925, 13.471], [0.371, 10.114, 17.577], [10.168, 7.368, 14.161], [7.364, 10.084, 16.503], [7.3, 3.493, 13.583], [7.675, 2.34, 15.807], [9.433, 4.98, 19.463], [8.579, 8.718, 20.206], [2.123, 4.363, 12.898], [9.689, 4.623, 15.685], [1.612, 8.349, 14.617], [2.318, 3.764, 15.512], [0.102, 8.718, 18.685], [10.12, 5.241, 12.518], [8.697, -0.048, 18.442], [7.46, 0.264, 14.251], [2.482, 5.04, 18.776], [8.127, 1.891, 13.99], [6.497, 1.189, 17.696], [3.538, 3.639, 14.217], [1.335, 0.358, 19.241], [5.021, 3.029, 15.106], [8.071, 4.611, 20.438], [8.102, 3.177, 18.087]]}, "run_times": ["melt and quench of 2 cells with the learned potential PET-MAD, 64 runs (172 atoms): 3,196 to 5,453 s each on 4 vCPUs (AMD EPYC).", "r²SCAN relaxation, 128 runs (172 atoms): 432 to 8,788 s each on 16 vCPUs (AMD EPYC, Intel Xeon).", "HSE06 single point, 4 runs (172 atoms): 599 to 1,943 s each on 16 vCPUs (AMD EPYC, Intel Xeon)."]}